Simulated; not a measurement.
{"formula": "CaUP2", "space_group": "R-3m", "property": "orbital make-up of the electronic states", "method": {"name": "r²SCAN, with Löwdin's projections of the states", "program": "our DFT code", "known_error": "In our tests on 61 crystals, our DFT code and VASP agreed within 0.05 eV on a centre and 1 point on a share nine times in ten, but another choice of orbitals often changes a share by 10 to 60% of itself, and typically moves a centre by 0.1 eV, or by 0.3 for an early metal's d and 0.7 for a metal's p."}, "notes": ["Our DFT code projects the states on free atoms' orbitals, made orthogonal by Löwdin's method, and our own script averages over energy, so counts and shares are approximate.", "A shell's centre is the mean energy of the middle 80% of its filled states, over all its element's atoms, and its marks are the means around their 10% and 90% points. Its count includes its share of the bonds, so a formally empty shell has one too.", "Energies are from the Fermi level, and states are counted down to −12 eV, or −17 for U 6d and P 3p. A shell may have gaps between its marks, so its centre is a mean and needn't be a level. Weight in a distant band can pull a mark far out, and the centre too.", "In reality the 5f states of U are much changed by spin–orbit coupling and by correlation, which are left out, so their figures are only a rough guide.", "Densities of states are of both spins, and are converged to about 5%, except beside narrow peaks and in dips. Those at the Fermi level are averaged over about 0.1 eV, so beside a steep edge they take in its tail.", "The rest of the states lies in shells that aren't named, such as most elements' outer s, or in no orbital, as between the atoms. Most metals' empty p shells aren't projected on, so their neighbours' counts and shares take in part of that weight.", "The empty d shell of Ca is projected on for the shares, and not for the counts.", "The d shells of Ca and U are wide enough to take in part of the neighbours' states, so their weight in the filled states and at the Fermi level can be too high.", "The remaining notes are on the crystal's structure and ground state.", "A partly filled 5f shell has several states in r²SCAN, and a calculation can end in one that is up to 0.1 eV per atom above the lowest, with another gap and another ranking of the magnetic orders. In our tests, r²SCAN's volumes for metals with moments on uranium ran from 4% too small to 7% too large.", "DFT can miss strong correlation in the 5f bands of uranium, so the real states at the Fermi level may be quite different.", "r²SCAN can give a metal moments that are too large, or that the real one lacks, and can choose the wrong order."], "caution": "The crystal's structure or ground state is in some doubt; see the notes after the results.", "values": {"filled_shells": {"U 6d": {"electrons_per_atom": 2.6, "centre_eV": null, "lower_mark_eV": null, "upper_mark_eV": -1.6}, "U 5f": {"electrons_per_atom": 2.8, "centre_eV": -1.06, "lower_mark_eV": -2.4, "upper_mark_eV": -0.3}, "P 3p": {"electrons_per_atom": 4.0, "centre_eV": -2.44, "lower_mark_eV": -3.7, "upper_mark_eV": -1.5}}, "states_at_the_fermi_level_per_eV_per_atom": 0.56, "mean_states_per_eV_per_atom_in_ranges_from_the_fermi_level": {"−1.5 to 0 eV": 0.49, "−0.3 to 0 eV": 0.31, "0 to 0.3 eV": 0.76, "0 to 1.5 eV": 1.33}, "shares_at_the_fermi_level_percent": {"U 5f": 63, "U 6d": 18, "Ca 3d": 10, "P 3p": 6, "the rest": 3}, "states_at_the_fermi_level_per_eV_per_atom_of_its_element": {"Ca 3d": 0.22, "U 6d": 0.41, "U 5f": 1.41, "P 3p": 0.071}}, "structure": {"cell": {"a": 4.09, "c": 19.961}, "sites": [["Ca", "3a", 0, 0, 0], ["U", "3b", 0, 0, 0.5], ["P", "6c", 0, 0, 0.2434]], "relaxed_in": "r²SCAN", "starting_structure": "a calculated one from the Alexandria database"}, "ground_state": {"method": "r²SCAN", "program": "our DFT code", "energy_above_hull_meV_per_atom": 0, "magnetic_order": "antiferromagnetic", "kind_of_order_is_decided_in_this_method": false}, "notes_on_the_results": {"notes": ["Part of U 6d lies far down, among the s bands, which pull its lower mark down to −9.9 eV, and can pull its centre too, which comes out at −3.76 eV, so neither is given as a value.", "Within 1.5 eV of the Fermi level the density of states, per eV and atom and averaged over about 0.1 eV, is highest (2.52) at +1.35 eV. Unaveraged, it is under 0.002, as in a gap or a very light band, from about −1.28 to −0.93 eV.", "The remaining notes are on the crystal's structure and ground state.", "The ground state's moments on uranium are the spins alone, without the orbital moments that spin–orbit coupling brings. The real moments on uranium, and their order, may be quite different, and in many such metals they vanish.", "The magnetic order is undecided, since the lowest states are too close to rank with confidence.", "Against the structure on which the magnetic orders were first compared, the lowest one's relaxation strains the crystal by up to 1.6%."]}, "run_times": {"this_property": ["Our DFT code, r²SCAN single point with density of states, 2 runs (8 atoms, 405 k-points, 2,890-point k-mesh for the density of states, spin-polarised): 89 s to 1.7 min each on 16 vCPUs (Intel Xeon).", "Of these, the runs added for the analysis of the shells (methods run: r²SCAN) used 24 vCPU-minutes.", "Of these, the runs added for the analysis of the Fermi level (methods run: r²SCAN) used 27 vCPU-minutes.", "A calculation may also rest on runs that weren't added for it."]}}